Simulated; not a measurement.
{"step": "Ru(C2H5)F4* → Ru(C2H4)F4* + H*", "face": "RuAl(110)", "about": "Part of a network of reactions for the thermal atomic layer deposition of RuAl on itself. The slab was cut from the crystal at rev-vdW-DF2's lattice (a = 2.993 Å), and is 6.3 Å thick, with its lowest 50% of atoms held and Al and Ru outermost. In rev-vdW-DF2 its surface energy is 42% above that of the lowest face that was tried, (100), at chemical potentials midway between those of the film's equilibria with its two neighbouring solids. In rev-vdW-DF2's tests of this slab with Cl, CO and an adatom, a finer k-mesh than the energies' moved an energy of adsorption by up to 0.007 eV (0.4%), a wider cell (where the site was the same) by 0.01 eV (0.6%), and more held layers by 0.05 eV (2.7%), where the percentages are of those energies' mean size. The clean slab has no moment in rev-vdW-DF2, but r²SCAN+rVV10 has a magnetic state that is 1 meV an atom lower, which isn't used.", "method": "Plane-wave PAW DFT in our DFT code. rev-vdW-DF2 made the structures and vibrations, from starts that learned potentials proposed, and r²SCAN+rVV10, optB88-vdW and RPBE are single points on those structures. optB88-vdW is close kin to rev-vdW-DF2, so their agreement shows little, and RPBE has no dispersion, so it binds large fragments too weakly. A star marks what is adsorbed. Each fragment is alone in its cell on a clean face, where a film that grows is crowded and rough. Energies are electronic, with no zero-point energy unless they say so. The slab is Al32Ru32, with its lowest 32 atoms held, in a cell of 1.01 nm² by 25 Å, with a dipole correction. Its k-mesh is 2×2 shifted for structures and 3×3 for energies, which are extrapolated from a Gaussian smearing of 0.2 eV. Each energy had a search for lower electronic states. rev-vdW-DF2's also tested for a magnet, and the other methods have spin only where it found one. Wavenumbers are with the slab held still, so by the reduced mass the stretch of a bond to one of its atoms is too low, by up to about half where that atom is much the lighter. Reactants and products are each at their lowest found, and apart, from runs that aren't among those timed here. Atoms count as bonded within 1.22 times the sum of their covalent radii plus 0.1 Å, and hollows of different stacking aren't told apart.", "search": "The learned potential PET-MAD began 18 scans and 40 guesses with the bonds half made, and refined the lowest, which it also tried at 24 other places. Another learned potential climbed from 32 copies of the lowest tops. DFT tried 3 of the lowest paths, and a lower one may exist. Moves between sites and conformers are taken to be faster than the step. One calculator jumped between all these structures, which is the likely cause of any warning on its trajectory's energy.", "known_errors": ["Against 15 barriers of small molecules on Ru, Rh, Ir and NiAl, derived from measurements (three are those of functionals that match molecular beams, one of them RPBE), the mean absolute error was 0.41 eV (46% of the mean size) in rev-vdW-DF2, 0.50 (55%) in r²SCAN+rVV10, 0.35 (39%) in optB88-vdW and 0.16 (18%) in RPBE. On average rev-vdW-DF2 put the 7 from the gas 0.56 eV (77%) too low, the 5 splittings on the surface 0.29 eV (31%) too low and the 3 recombinations 0.28 eV (22%) too high. In rev-vdW-DF2, 29 differences between them of over 0.2 eV (0.87 on average) were 58% off, and 86% had the right sign. So rev-vdW-DF2 missed our pass mark (0.2 eV and 25%, with differences under 50% off and 85% right in sign). RPBE met it. Trends between faces are barely tested. No measured case had a halogen, a precursor or a large ligand, or was on Mo or a silicide.", "In all 26 whole reactions that were checked against tabulated enthalpies (of metal halides, carbonyls and RuO₄), all four methods put the way from the gaseous precursor to the film too far uphill, by a mean 1.6 to 1.9 eV a molecule (47% to 57% of the mean size). Their spread doesn't show this error, and how it's shared among the steps is unknown.", "A random 162 steps were searched again on PET-MAD alone, about three times as hard and from another seed. In rev-vdW-DF2 its top was over 0.1 eV lower (about 14% of a typical barrier) in 24, and that much higher in 11. Only 10 of the lower ones were converged saddles that lead to the products, and those were at most 0.5 eV lower.", "As a test of the program alone, VASP made r²SCAN+rVV10 single points on the same structures for 1099 steps of smaller fragments without spin. Its barriers differed from our DFT code's by a mean 0.004 eV (0.6% of their mean size), and by at most 0.03."], "outcome": "The top is a saddle that was converged on DFT's forces, with a negative curvature along its mode. DFT relaxations from its two sides gave the structures before and after it. Those could stop at 0.05 eV/Å, so either may be a shelf and no true minimum.", "top_above_the_reactants_eV": {"rev-vdW-DF2": 1.05, "r²SCAN+rVV10": 1.14, "optB88-vdW": 1.07, "RPBE": 1.33, "range": "0.28 eV, 24% of their mean size (0.09 eV without RPBE)"}, "reaction_energy_eV": {"rev-vdW-DF2": -0.32, "r²SCAN+rVV10": -0.4, "optB88-vdW": -0.29, "RPBE": -0.22, "range": "0.18 eV, 59% of their mean size (0.11 eV without RPBE)", "signs": "agree"}, "rates": {"about": "By transition-state theory, at kT/h over the highest in free energy of the top and the two sides, with no tunnelling, diffusion or count of equivalent paths. Where two fragments meet, a constant is per site, and is to be multiplied by both coverages. The adsorbate's atoms vibrate harmonically on a rigid slab, with imaginary modes and those under 50 cm⁻¹ raised to that, which understates the entropy of what is loosely bound.", "°C": [200, 300, 400], "forward": {"rev-vdW-DF2_zero_point_change_to_the_top_eV": -0.18, "rev-vdW-DF2_prefactor_over_the_top_at_300_°C_per_s": "1.9e+12", "log10_rate_constant_per_s": {"rev-vdW-DF2": [2.9, 4.6, 5.8], "r²SCAN+rVV10": [2.0, 3.8, 5.1], "optB88-vdW": [2.8, 4.5, 5.7], "RPBE": [-0.1, 2.1, 3.7], "range": [3.0, 2.5, 2.1], "range_without_RPBE": [0.9, 0.8, 0.7]}}, "backward": {"rev-vdW-DF2_zero_point_change_to_the_top_eV": -0.06, "rev-vdW-DF2_prefactor_over_the_top_at_300_°C_per_s": "2.4e+12", "log10_rate_constant_per_s": {"rev-vdW-DF2": [-1.7, 0.8, 2.6], "r²SCAN+rVV10": [-3.5, -0.7, 1.3], "optB88-vdW": [-1.5, 0.9, 2.7], "RPBE": [-3.7, -0.8, 1.2], "range": [2.2, 1.7, 1.5], "range_without_RPBE": [2.0, 1.6, 1.4]}}}, "in_rev-vdW-DF2": {"apart": {"Ru(C2H5)F4*": "Ru to 2 Al and 1 Ru; F to 1 Al (×4)", "Ru(C2H4)F4*": "Ru to 1 Ru; F to 1 Al (×4)", "H*": "H to 2 Ru"}, "along_the_path": {"before": {"eV_against_the_top_on_the_structures_mesh": -0.95, "parting_C5–H6_Å": 1.11, "bonded": "Ru to 2 Al and 1 Ru; F to 1 Al (×4)"}, "top": {"eV_against_the_top_on_the_structures_mesh": 0.0, "parting_C5–H6_Å": 1.77, "bonded": "Ru to 2 Al and 1 Ru; H to 1 Ru; F to 1 Al (×4)"}, "after": {"eV_against_the_top_on_the_structures_mesh": -1.02, "parting_C5–H6_Å": 3.99, "bonded": "Ru to 1 Ru; H to 1 Ru; F to 1 Al (×4)"}}, "at_the_top": {"bonds_to_the_slab_Å": {"Ru1–Ru(s)": [2.34], "Ru1–Al(s)": [3.14, 3.15], "H6–Ru(s)": [1.7], "F9–Al(s)": [1.79], "F10–Al(s)": [1.87], "F11–Al(s)": [1.87], "F12–Al(s)": [1.79]}, "own_bonds_Å": {"Ru1–C2": 2.36, "C2–C5": 1.39, "Ru1–F9": 2.19, "Ru1–F10": 2.08, "Ru1–F11": 2.08, "Ru1–F12": 2.19}, "bader_charge_e": -2.26, "bader_charges_e": {"Ru1": 1.01, "C2": -0.11, "C5": -0.02, "F9": -0.83, "F10": -0.79, "F11": -0.79, "F12": -0.83}, "work_function_eV": {"clean": 4.91, "with_it": 4.76}, "d_band_centre_of_the_bonded_atoms_when_clean_eV": -0.83, "largest_move_of_a_slab_atom_Å": 0.32, "wavenumbers_cm-1": "418i 65 69 78 140 148 171 174 195 214 240 270 293 312 313 323 375 386 386 434 435 496 621 738 834 875 937 1153 1198 1358 1397 1494 2999 3059 3090 3152", "structure_Å": "Ru1 0.00 0.00 2.03; C2 -0.89 -1.25 3.82; H3 0.12 -1.45 4.20; H4 -1.41 -0.37 4.20; C5 -1.65 -2.33 3.37; H6 -1.68 -2.38 1.60; H7 -2.74 -2.26 3.36; H8 -1.23 -3.33 3.36; F9 -2.19 0.09 1.94; F10 2.07 0.23 2.07; F11 -0.47 2.03 2.07; F12 0.81 -2.03 1.95; Al(s) -0.92 2.47 0.30; Al(s) 2.63 -0.04 0.30; Ru(s) -0.03 -0.04 -0.32; Ru(s) -1.85 -2.62 -0.08; Al(s) -2.68 -0.20 0.24; Al(s) 0.71 -2.59 0.24"}}, "run_times": ["a search for a fragment's poses with the learned potential PET-MAD (76 atoms): 549 s on 16 vCPUs (AMD EPYC).", "a search for a step's saddles with the learned potential PET-MAD (76 atoms): 1,301 s on 16 vCPUs (AMD EPYC).", "rev-vdW-DF2 search for a saddle and its ends in our DFT code, with the learned potential PET-MAD choosing the steps, 2 runs (76 atoms): 771 to 858 s each on 16 vCPUs (AMD EPYC, Intel Xeon).", "rev-vdW-DF2 relaxation of a slab in our DFT code (64 atoms): 22 s on 16 vCPUs (AMD EPYC).", "rev-vdW-DF2 single point on a slab in our DFT code, with a search for lower electronic states, 3 runs (64 to 76 atoms): 15 to 615 s each on 16 vCPUs (AMD EPYC, Intel Xeon).", "r²SCAN+rVV10 single point on a slab in our DFT code, with a search for lower electronic states, 2 runs (64 to 76 atoms): 146 to 202 s each on 16 vCPUs (Intel Xeon).", "optB88-vdW single point on a slab in our DFT code, with a search for lower electronic states, 2 runs (64 to 76 atoms): 29 to 82 s each on 16 vCPUs (AMD EPYC, Intel Xeon).", "RPBE single point on a slab in our DFT code, with a search for lower electronic states, 2 runs (64 to 76 atoms): 24 to 29 s each on 16 vCPUs (AMD EPYC).", "searches for saddles and their ends with a learned potential, and not DFT (76 atoms): 18 s on one shared H100.", "rev-vdW-DF2 force constants of an adsorbate by finite differences in our DFT code, 2 runs (76 atoms): 320 to 390 s each on 16 vCPUs (AMD EPYC)."]}